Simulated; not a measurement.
{"formula": "Li3BO3", "space_group": "P2_1/c", "property": "the electronic and static permittivities, Born charges and optical vibrations at Γ", "method": {"name": "the dielectric response, starting from the crystal as relaxed in PBE0", "program": "our DFT code", "run_in": "PBE0", "as_run": ["Our DFT code calculated the response to a field and the vibrations at Γ by perturbation theory in PBE0, for the relaxed crystal. The force constants come from a coarser k-mesh than usual, and are corrected by the change that r²SCAN shows between the two."], "by_quantity": ["birefringence: PBE0, of the electrons alone, at long wavelengths; in size", "refractive index: PBE0, of the electrons alone, at long wavelengths"], "in_general": "Perturbation theory gives the electronic permittivity and, except in most magnets, the Born charges. Where it can't take the ground state's functional, another stands in. Harmonic vibrations give the ions' part. Against measurements, r²SCAN's electronic permittivity was typically 5% off (HSE06's 2%), at worst 31% high or 66% low, and the top frequency 3%. Across 120 crystals, r²SCAN's static permittivity was typically 4% off below 20, and 21% above. Our DFT code gives the electrons' response and force constants. A repeat uses VASP. Our own scripts take slopes where runs give only forces or Berry phases, impose symmetry and sum rules, find the modes, and apply Gonze and Lee's formulas."}, "notes": ["Our DFT code calculated the response to a field and the vibrations at Γ by perturbation theory in PBE0, for the relaxed crystal. The force constants come from a coarser k-mesh than usual, and are corrected by the change that r²SCAN shows between the two."], "structure": {"cell": {"a": 3.252, "b": 9.129, "c": 8.287, "beta": 101.28}, "sites": [["Li", "4e", 0.0097, 0.2312, 0.4832], ["Li", "4e", 0.2246, 0.0233, 0.8878], ["Li", "4e", 0.407, 0.5727, 0.8672], ["B", "4e", 0.302, 0.1864, 0.2455], ["O", "4e", 0.1395, 0.1732, 0.7206], ["O", "4e", 0.2711, 0.0936, 0.1122], ["O", "4e", 0.4713, 0.1379, 0.4009]], "relaxed_in": "PBE0", "starting_structure": "a measured one from the Crystallography Open Database"}, "values": {"electronic_permittivity": 2.48, "static_permittivity": 6.8, "refractive_index": 1.574, "birefringence": 0.069, "lowest_optical_vibration_at_Γ_in_cm⁻¹": 124, "highest_vibration_at_Γ_without_the_longitudinal_shift_in_cm⁻¹": 1408, "highest_vibration_at_Γ_with_the_longitudinal_shift_in_cm⁻¹": 1427}, "notes_on_the_results": {"notes": ["Electronic permittivity ε∞, with the ions held: 2.49 along b, and from 2.36 to 2.58 in the plane of a and c, with a mean of 2.48. Well below the gap and above the vibrations, the mean gives a refractive index of 1.574, and the birefringence is 0.069.", "Born charges in e, as means over directions, with their range over an element's sites: Li +0.99 to +1.06, B +1.90, O −1.66 to −1.64.", "Static permittivity, with the ions free and the cell held: 6.28 along b, and from 5.45 to 8.77 in the plane of a and c, with a mean of 6.83. Of the 4.36 that the ions add to the mean, 0.60 comes from the vibration at 199 cm⁻¹ (kinetic energy 55% O and 44% Li), 0.56 from that at 385 cm⁻¹ (81% Li and 15% O) and 0.50 from that at 476 cm⁻¹ (84% Li and 15% O). The polar vibrations' mean frequency, weighted by what each adds and taken over inverse squares, is 330 cm⁻¹. That leaves out those under 180 cm⁻¹, which together add only 0.09.", "Optical vibrations at Γ, without the longitudinal shift, run from 124 to 1408 cm⁻¹, and number 81. The lowest one's kinetic energy is 67% O, 22% Li and 11% B, and the highest one's 71% B and 28% O. With the field that a long polar wave brings, the highest frequency in any direction is 1427 cm⁻¹."]}, "run_times": {"this_calculation": ["Our DFT code, PBE0 DFPT Γ-point phonons with their ground state (28 atoms, 20 k-points): 21 min on 16 vCPUs (AMD EPYC).", "Our DFT code, r²SCAN DFPT Γ-point phonons with their ground state, 2 runs (28 atoms): 20 s (20 k-points) and 27 s (48 k-points) on 16 vCPUs (AMD EPYC).", "Our DFT code, PBE0 single point (28 atoms, 12 k-points): 9 s on 16 vCPUs (AMD EPYC).", "Our DFT code, PBE0 DFPT permittivity and Born charges with their ground state (28 atoms, 12 k-points): 3.3 min on 16 vCPUs (AMD EPYC).", "Together these used 6.6 vCPU-hours."]}}